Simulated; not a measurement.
{"formula": "Sn3GeO8", "space_group": "Immm", "property": "Raman spectrum", "method": {"name": "harmonic modes at Γ, from force constants, Born charges and Raman tensors by perturbation theory in r²SCAN, with Placzek's formula for a powder's areas at 532 nm and 300 K, off resonance", "program": "The DFT code, with our own scripts for the modes, their symmetries and their areas", "known_error": "In our tests on 40 insulators, half of 110 measured Raman lines were met within 1.4%, and nine in ten within 7%; the line of largest area was the one that is measured strongest in 8 of 10 crystals (whose spectra we took from memory), and no efficiency was set against a measured one."}, "notes": ["Strongest means of largest area. Widths aren't calculated, and a narrow line may stand taller.", "Only a few kinds of bond are examined in naming a mode's motion, so it may also stretch others.", "The values leave out spin–orbit coupling.", "The remaining notes are on the crystal's structure and ground state.", "The gap of an oxide of Zn, Cd, In or tetravalent Sn in r²SCAN is often half the real one."], "caution": "Some of these results are doubtful; see the notes after them.", "values": {"lines_allowed_by_symmetry": 15, "strongest_line_cm-1": 633, "strongest_line_percent_of_area": 65, "strongest_line_efficiency_1e-9_per_cm_per_sr": 69, "total_efficiency_1e-9_per_cm_per_sr": 110, "lines": [{"frequency_cm-1": 105, "symmetry": "B1g", "area_percent_of_strongest": "<1", "kinetic_energy_and_motion": "Sn 81%, O 19%"}, {"frequency_cm-1": 125, "symmetry": "B3g", "area_percent_of_strongest": "<1", "kinetic_energy_and_motion": "O 100%"}, {"frequency_cm-1": 194, "symmetry": "B2g", "area_percent_of_strongest": "<1", "kinetic_energy_and_motion": "Sn 97%"}, {"frequency_cm-1": 248, "symmetry": "B3g", "area_percent_of_strongest": 1, "kinetic_energy_and_motion": "O 100%"}, {"frequency_cm-1": 293, "symmetry": "B1g", "area_percent_of_strongest": 1, "kinetic_energy_and_motion": "O 85%, Sn 15%"}, {"frequency_cm-1": 322, "symmetry": "Ag", "area_percent_of_strongest": 6, "kinetic_energy_and_motion": "Sn 96%"}, {"frequency_cm-1": 395, "symmetry": "B3g", "area_percent_of_strongest": "<1", "kinetic_energy_and_motion": "O 100%"}, {"frequency_cm-1": 436, "symmetry": "B2g", "area_percent_of_strongest": 2, "kinetic_energy_and_motion": "O 100%; stretches Ge–O and Sn–O"}, {"frequency_cm-1": 500, "symmetry": "Ag", "area_percent_of_strongest": 15, "kinetic_energy_and_motion": "O 98%"}, {"frequency_cm-1": 503, "symmetry": "B1g", "area_percent_of_strongest": 3, "kinetic_energy_and_motion": "O 100%; stretches Sn–O"}, {"frequency_cm-1": 551, "symmetry": "B2g", "area_percent_of_strongest": "<1", "kinetic_energy_and_motion": "O 97%; stretches Sn–O"}, {"frequency_cm-1": 608, "symmetry": "B1g", "area_percent_of_strongest": 3, "kinetic_energy_and_motion": "O 96%; stretches Sn–O"}, {"frequency_cm-1": 633, "symmetry": "Ag", "area_percent_of_strongest": 100, "kinetic_energy_and_motion": "O 100%; stretches Sn–O"}, {"frequency_cm-1": 729, "symmetry": "Ag", "area_percent_of_strongest": 4, "kinetic_energy_and_motion": "O 99%; stretches Sn–O and Ge–O"}, {"frequency_cm-1": 801, "symmetry": "Ag", "area_percent_of_strongest": 16, "kinetic_energy_and_motion": "O 100%; stretches Sn–O"}], "optical_modes_by_where_symmetry_allows_them": {"Raman": "5Ag + 4B1g + 3B2g + 3B3g", "infrared": "6B1u + 5B2u + 6B3u", "neither Raman nor infrared": "Au"}, "mean_electronic_permittivity": 4.15}, "structure": {"cell": {"a": 6.239, "b": 6.609, "c": 6.627}, "sites": [["Sn", "2a", 0, 0, 0], ["Sn", "4f", 0.2494, 0.5, 0], ["Ge", "2b", 0, 0.5, 0.5], ["O", "4g", 0, 0.3028, 0], ["O", "4h", 0, 0.2028, 0.5], ["O", "8m", 0.2675, 0, 0.1874]], "relaxed_in": "r²SCAN", "starting_structure": "an ordered model of a disordered alloy, made by putting other elements into a structure from the Materials Project or the Crystallography Open Database and relaxing it with the learned potential PET-OMat"}, "ground_state": {"method": "r²SCAN", "program": "dft", "energy_above_hull_meV_per_atom": 35, "magnetic_order": "none"}, "notes_on_the_results": {"notes": ["In the vibration at 633 cm⁻¹, with the largest move of an atom taken as 0.1 Å, the first-order changes of length include −0.01 to +0.10 Å for Ge–O (1.91 to 1.96 Å long, and changing most at 1.96) and −0.07 to +0.06 Å for Sn–O (2.00 to 2.08 Å long, and changing most at 2.08).", "With a least direct gap of only 1.77 eV in r²SCAN, the Raman strengths are rough, and in our test a gap of 1.2 eV gave ZnO the wrong strongest line. They grow fast as a gap narrows, so any error in the gap shows in them, and a laser of 2.33 eV that is near the real gap, or above it, gives other strengths, by resonance.", "A separate calculation of its harmonic spectrum, by frozen waves, found no imaginary mode at its own wavevectors."]}, "run_times": {"this_property": ["r²SCAN DFPT Γ-point phonons, permittivity and Born charges with their ground state (12 atoms, 108 k-points, further k-points of its own for the field's response): 29 s on 16 vCPUs (AMD EPYC).", "r²SCAN DFPT Raman tensors and χ⁽²⁾ with their ground state (12 atoms, 4×4×4 k-mesh, 7×7×7 k-mesh for the density and further k-points of its own for the field's response): 2.5 min on 16 vCPUs (AMD EPYC).", "Together these used 48 vCPU-minutes."]}}